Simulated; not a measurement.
{"formula": "Cd2TeSe", "space_group": "P-4m2", "property": "refractive index and optical absorption", "method": {"name": "r²SCAN+rVV10 by independent particles, moved to HSE06's gap, without excitons, local fields, phonons or spin–orbit coupling", "program": "dft", "known_error": "In our tests on 54 crystals with direct gaps over 1.2 eV, it missed the refractive index measured below the gap by 3% on average, while Abbe numbers were about a quarter too high, and absorption near the edge was often only half the measured."}, "notes": ["The onsets share the error of HSE06's gap. In our tests on 150 semiconductors to which it gave 1 to 4 eV, HSE06 missed the measured gap by 0.3 eV on average, and was up to about 1 eV too narrow in ionic ones.", "The remaining notes are on the crystal's structure and ground state.", "Without spin–orbit coupling, a narrow gap in r²SCAN+rVV10 of a compound of Sb, Te, Hg or Tl can be too wide as well as too narrow.", "With spin–orbit coupling a gap in r²SCAN+rVV10 is usually too narrow, so it needn't be nearer the real one than the gap without."], "caution": "Some of these results are doubtful; see the notes after them.", "values": {"refractive_index_at_long_wavelengths": 2.6, "electronic_permittivity": 6.78, "refractive_index_at_589_nm": 2.81, "refractive_index_at_589_nm_by_polarisation": {"across c": 2.79, "along c": 2.84}, "birefringence_at_long_wavelengths": 0.007, "birefringence_at_589_nm": 0.043, "abbe_number": null, "onset_of_direct_absorption_at_1_per_μm_eV": 1.4, "onset_above_band_gap_eV": 0.05, "onset_of_direct_absorption_at_10_per_μm_eV": 2.87, "direct_absorption_at_589_nm_per_μm": 5.7, "efficiency_of_an_ideal_solar_cell_0.5_μm_thick_by_direct_absorption_percent": 31.4}, "structure": {"cell": {"a": 4.469, "c": 6.289}, "sites": [["Cd", "2g", 0, 0.5, 0.2681], ["Te", "1a", 0, 0, 0], ["Se", "1c", 0.5, 0.5, 0.5]], "relaxed_in": "r²SCAN+rVV10", "starting_structure": "a calculated one from the Materials Project"}, "ground_state": {"method": "r²SCAN+rVV10", "program": "dft", "energy_above_hull_meV_per_atom": 15, "magnetic_order": "none"}, "notes_on_the_results": {"notes": ["Every transition is moved up by 0.44 eV, which makes the least direct gap 1.35 eV, as in HSE06. That is also its band gap.", "The transition across r²SCAN+rVV10's least direct gap, at Γ, is allowed: its Kane energy 2|p|²/m is 6.1 eV, as a mean over polarisations (9.1 across c and 0.00 along c). That is summed over the 2 transitions within about 0.03 eV of the lowest. Another strong transition lies only 0.08 eV higher, and isn't counted.", "The polarisations' onsets lie close together: their spread, from where one reaches 1 per μm to where all do, is 0.08 eV.", "Up to 8 eV, the mean ε₂, smoothed, has peaks of 12 at 5.7 eV and 7.9 at 7.0 eV.", "Light of 589 nm lies above the direct gap, so the index there is the real part of a complex one, which we haven't tested and which can change fast with the wavelength. The mean index rises by 0.0456 from 656 to 486 nm, for an Abbe number of 39.6, which doesn't count, since the crystal absorbs at or near those wavelengths.", "Sunlight (AM1.5G) offers 34.6 mA/cm² above the band gap of 1.35 eV, of which a film 500 nm thick on a mirror, with no reflection at its front, absorbs 32.4. With only the radiative loss of a perfect absorber with that gap, a film's efficiency would be 31.4%.", "Spin–orbit coupling, which is left out, narrows the least direct gap by 0.24 eV, and may move the onsets by as much. The absorption at 589 nm could then be much stronger."]}, "run_times": {"this_property": ["HSE06 single point (4 atoms, 108 k-points): 15 s on 16 vCPUs (AMD EPYC).", "r²SCAN+rVV10 single point with independent-particle optics, 2 runs (4 atoms, 256 k-points): 10 s (1 k-point for the optics, 8 empty bands) and 48 s (23 empty bands) on 4 vCPUs (AMD EPYC).", "Together these used 7.9 vCPU-minutes."]}}